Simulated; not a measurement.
{"formula": "Zn2TiO4", "space_group": "Fd-3m", "property": "band gap", "method": {"name": "HSE06, without phonons or spin–orbit coupling, but for the values that name the coupling", "program": "dft"}, "notes": ["HSE06's band edges were sought on its k-mesh, at points where the ground state's bands lie at or near their edges, and where its own levels pointed to a narrower gap. So a place that symmetry doesn't fix is usually taken from those bands, and is only rough.", "Coordinates of k are in the reciprocal axes of the conventional cell."], "caution": "The crystal's structure or ground state is in some doubt; see the notes after the results.", "structure": {"origin_choice": 2, "cell": {"a": 8.436}, "sites": [["Zn", "16c", 0, 0, 0], ["Ti", "8b", 0.375, 0.375, 0.375], ["O", "32e", 0.2491, 0.2491, 0.2491]], "relaxed_in": "r²SCAN", "starting_structure": "a calculated one from the Open Quantum Materials Database"}, "values": {"band_gap_eV": 5.16, "gap_type": "indirect", "valence_top_at": "Γ", "conduction_bottom_at": "near k = (1, 0.26, 0.23)", "least_direct_gap_eV": 5.33, "least_direct_gap_at": "Γ", "band_gap_with_spin_orbit_eV": 5.15}, "measured": ["Measured: optical gap 3.44 eV (cubic inverse spinel, direct Tauc plot, phase assigned within multiphase powder, diffuse reflectance Tauc plot).", "Measured: optical gap 3.56 eV (cubic inverse spinel, direct Tauc plot, phase assigned within multiphase powder, diffuse reflectance Tauc plot)."], "ground_state": {"method": "r²SCAN", "program": "dft", "energy_above_hull_meV_per_atom": 52, "band_gap_eV": 3.82, "magnetic_order": "none"}, "notes_on_the_results": {"notes": ["The gap with spin–orbit coupling is HSE06's, less the 0.01 eV that the coupling takes from the gap in r²SCAN on this structure.", "The remaining notes are on the crystal's structure and ground state.", "Another structure of this formula, a measured one (COD 1544334) in space group P4_322, lies 39 meV per atom below the crystal."], "on_the_method": {"known_error": "In our tests on 35 oxides of early transition metals to which it gave over 4 eV, HSE06's gap was always wider than the measured one, mostly an edge of absorption, by 1.0 eV on average."}}, "run_times": {"this_property": ["HSE06 single point with band energies (14 atoms, 4×4×4 k-mesh, bands at 3 k-points): 18 s on 16 vCPUs (AMD EPYC).", "r²SCAN+SOC single point with band energies (14 atoms, 4×4×4 k-mesh, with a search for the band edges over many further k-points): 7 s on 16 vCPUs (AMD EPYC).", "Together these used 6.7 vCPU-minutes.", "Of these, the runs added for a study of the band edges with spin–orbit coupling (methods run: r²SCAN+SOC) used 1.9 vCPU-minutes.", "A calculation may also rest on runs that weren't added for it."]}}